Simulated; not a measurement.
{"formula": "MoTe4Br", "space_group": "P-1", "property": "Seebeck coefficient against doping and temperature", "of": {"carriers": "holes"}, "method": {"name": "Boltzmann equation at a constant relaxation time, on r²SCAN's bands with spin–orbit coupling and without rVV10", "program": "The DFT code and BoltzTraP2 26.3.1", "known_error": "In our tests on 18 doped crystals with gaps under 1 eV in r²SCAN, it missed 76 measured coefficients by 24 μV/K in the median, and nine in ten by under 100."}, "notes": ["BoltzTraP2 interpolated the bands from 600 k-points that symmetry leaves distinct, and misses further points near the edges by about 1 meV.", "Each mass is that of one parabolic band with as many holes and the same conductivity or Seebeck coefficient. Those are of the holes alone, and count the undoped crystal's own among them.", "The values without an axis are for grains of all orientations side by side. In so low a symmetry the axes are the conductivity's principal ones, which are found anew at each doping and temperature.", "While one sign of carrier conducts, the coefficient depends on how the relaxation time changes with energy, and not on its length. The second set of values has scattering in proportion to the density of states, which in doped crystals missed measurements by more, nearly always falling short, and sometimes had the wrong sign.", "The highest power factor is sought among the dopings of 10¹⁷ to 10²¹ per cm³ that give the coefficient the carriers' own sign, and leave the Fermi level within 0.5 eV of the gap.", "Doping only moves the Fermi level in the static crystal's bands, which is crude at 10²¹ per cm³. Phonon drag and polarons are left out, and whether the crystal can be so doped or so heated isn't calculated.", "The remaining notes are on the crystal's structure and ground state.", "Without spin–orbit coupling, a narrow gap in r²SCAN+rVV10 of a compound of Sb, Te, Hg or Tl can be too wide as well as too narrow."], "caution": "Some of these results are doubtful; see the notes after them.", "values": {"net_doping_per_cm3": [1e+18, 1e+19, 1e+20, 1e+21], "seebeck_coefficient_microvolt_per_K": {"300 K": [592, 394, 205, 52], "600 K": [670, 475, 278, 96], "900 K": [-5, 484, 319, 129]}, "seebeck_coefficient_with_scattering_by_density_of_states_microvolt_per_K": {"300 K": [524, 328, 144, 26], "600 K": [617, 424, 231, 72], "900 K": [-188, 424, 282, 104]}, "seebeck_coefficient_by_axis_microvolt_per_K": {"best conducting": {"300 K": [574, 376, 187, 75], "600 K": [647, 454, 293, 141], "900 K": [-271, 550, 362, 172]}, "second": {"300 K": [600, 402, 210, 46], "600 K": [691, 493, 266, 61], "900 K": [398, 423, 285, 82]}, "third": {"300 K": [618, 420, 231, 21], "600 K": [676, 478, 274, 45], "900 K": [85, 452, 282, 73]}}, "conductivity_over_relaxation_time_1e18_per_ohm_m_s": {"300 K": [0.025, 0.25, 2.4, 15], "600 K": [0.018, 0.18, 1.7, 13], "900 K": [0.043, 0.14, 1.4, 11]}, "conductivity_over_relaxation_time_by_axis_1e18_per_ohm_m_s": {"best conducting": {"300 K": [0.034, 0.34, 3.1, 19], "600 K": [0.021, 0.2, 2.0, 18], "900 K": [0.064, 0.19, 1.8, 18]}, "second": {"300 K": [0.026, 0.26, 2.5, 16], "600 K": [0.02, 0.2, 1.9, 12], "900 K": [0.036, 0.15, 1.3, 9.1]}, "third": {"300 K": [0.016, 0.16, 1.6, 11], "600 K": [0.014, 0.14, 1.3, 7.9], "900 K": [0.028, 0.1, 0.94, 6.0]}}, "undoped_seebeck_coefficient_microvolt_per_K": {"600 K": -402, "900 K": -294}, "undoped_seebeck_coefficient_with_scattering_by_density_of_states_microvolt_per_K": {"600 K": -599, "900 K": -392}, "undoped_seebeck_coefficient_by_axis_microvolt_per_K": {"best conducting": {"600 K": -613, "900 K": -477}, "second": {"600 K": -197, "900 K": -146}, "third": {"600 K": 40, "900 K": 96}}, "undoped_conductivity_over_relaxation_time_1e18_per_ohm_m_s": {"600 K": 0.0014, "900 K": 0.047}, "undoped_conductivity_over_relaxation_time_by_axis_1e18_per_ohm_m_s": {"best conducting": {"600 K": 0.0025, "900 K": 0.083}, "second": {"600 K": 0.00097, "900 K": 0.032}, "third": {"600 K": 0.00073, "900 K": 0.027}}, "undoped_carriers_of_each_sign_per_cm3": {"600 K": 2.2e+16, "900 K": 9.5e+17}, "fermi_level_below_the_valence_band_top_eV": {"300 K": [-0.11, -0.05, 0.01, 0.13], "600 K": [-0.29, -0.17, -0.05, 0.11], "900 K": [-0.46, -0.31, -0.13, 0.09]}, "conductivity_mass_in_electron_masses": {"300 K": [1.1, 1.1, 1.2, 1.8], "600 K": [1.6, 1.6, 1.6, 2.2], "900 K": [2.0, 2.0, 2.1, 2.6]}, "seebeck_mass_in_electron_masses": {"300 K": [2.1, 2.1, 2.2, 1.8], "600 K": [2.0, 2.0, 2.0, 1.7], "900 K": [1.9, 1.9, 1.8, 1.7]}, "highest_power_factor_over_relaxation_time_1e10_W_per_m_K2_s": {"300 K": 11, "600 K": 17, "900 K": 21}, "doping_at_that_power_factor_per_cm3": {"300 K": 2e+20, "600 K": 3e+20, "900 K": 5e+20}, "seebeck_coefficient_at_that_power_factor_microvolt_per_K": {"300 K": 162, "600 K": 181, "900 K": 184}, "gap_of_these_bands_eV": 0.93}, "structure": {"cell": {"a": 6.848, "b": 7.882, "c": 7.962, "alpha": 112.76, "beta": 102.87, "gamma": 101.44}, "sites": [["Mo", "2i", 0.2177, 0.5001, 0.4985], ["Te", "2i", 0.0354, 0.3851, 0.7283], ["Te", "2i", 0.1214, 0.8311, 0.6748], ["Te", "2i", 0.3895, 0.3578, 0.1906], ["Te", "2i", 0.4611, 0.2625, 0.5646], ["Br", "2i", 0.2561, 0.901, 0.083]], "relaxed_in": "r²SCAN+rVV10", "starting_structure": "a calculated one from the Materials Project"}, "ground_state": {"method": "r²SCAN+rVV10", "program": "dft", "energy_above_hull_meV_per_atom": 0, "magnetic_order": "none"}, "notes_on_the_results": {"notes": ["The undoped crystal's own electrons and holes change the coefficient by 10 μV/K or more up to 10¹⁹ per cm³ at 900 K, and the second set's often at heavier doping and lower temperature too. Those values, of which some even have their sign reversed, hang on the gap, and on giving electrons and holes the same relaxation time. r²SCAN usually makes a gap too narrow. HSE06 gives these bands a gap of 1.29 eV.", "The bands have a gap of 0.93 eV, against a gap of 0.95 eV without spin–orbit coupling.", "Within 0.3 eV of their top, the valence bands have maxima at the zone-boundary point k = (0, 0.5, −0.5) (one valley) and at a point near k = (−0.03, 0.17, 0.3) (2 valleys, 0.01 eV lower). Here k is in the reciprocal axes of the conventional cell. Valleys with a barrier of under 15 meV between them count as one.", "The undoped values hang on the gap, and the coefficient above all on the assumption that electrons and holes have the same relaxation time. At 600 K they hold only for a perfect crystal, since a real one's defects can outnumber so few carriers. At 300 K the gap is too wide for the sums to give them."]}, "run_times": {"this_property": ["r²SCAN single point (12 atoms, 36 k-points): 19 s on 4 vCPUs (AMD EPYC).", "r²SCAN single point (12 atoms, 120 k-points): 13 s on 16 vCPUs (AMD EPYC).", "r²SCAN single point with band energies, 3 runs (12 atoms, 80 k-points): from 11 s (bands at 15 k-points) to 26 s (bands at 204 k-points) on 16 vCPUs (AMD EPYC), summing to 52 s.", "r²SCAN+SOC single point with band energies, 5 runs (12 atoms, 60 k-points): from 46 s (bands at 62 k-points) to 3.2 min (bands at 135 k-points) on 16 vCPUs (Intel Xeon), summing to 9.0 min.", "BoltzTraP2, band interpolation and Boltzmann transport (12 atoms, 13 bands, 600 irreducible k-points): 6 s on 4 vCPUs (Intel Xeon).", "BoltzTraP2, band interpolation and search for valleys (12 atoms, 13 bands, 600 irreducible k-points): 4 s on 4 vCPUs (Intel Xeon).", "Together these used 2.7 vCPU-hours."]}}